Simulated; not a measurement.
{"formula": "C10H12MnN6O2Se2", "space_group": "P2_1/c", "property": "Bader charges", "method": {"name": "r²SCAN+rVV10, with Bader's analysis of the density", "program": "our DFT code", "known_error": "In our tests on over 100 crystals, our DFT code's and VASP's mean charges of an element differed by 0.01 e in the median, and by about 0.3 e at most, in perchlorates, where our DFT code's match a calculation with all the electrons."}, "notes": ["Sites are numbered by element in the order of the structure's list, and are given only where an element's atoms differ by 0.05 e or more.", "A Bader charge is not an oxidation state: in a salt it's usually smaller, and in an alloy it also counts how the atoms share the space.", "Our own script averages the atoms' charges, and gives any maximum of the density on a bond between two like atoms of a non-metal or metalloid to those atoms.", "The remaining notes are on the crystal's structure and ground state.", "Without a U, the gap in r²SCAN+rVV10 of a compound with moments on an open d shell can be several times too narrow.", "r²SCAN+rVV10 can choose the wrong magnetic order, or give one to a crystal that really has none."], "caution": "The crystal's structure or ground state is in some doubt; see the notes after the results.", "values": {"mean_charges_e": {"Mn": 1.58, "C": 0.59, "O": -1.28, "N": -1.37, "H": 0.28, "Se": -0.05}, "charges_of_unlike_sites_e": {"C1": 1.16, "C2": 0.54, "C3": 0.54, "C4": 0.72, "C5": 0.0, "N1": -1.34, "N2": -1.33, "N3": -1.45, "H1": 0.12, "H2": 0.63, "H3": 0.59, "H4": 0.11, "H5": 0.11, "H6": 0.13}, "mean_basin_volumes_Å3": {"Mn": 10.1, "C": 10.4, "O": 17.9, "N": 17.4, "H": 4.9, "Se": 38.9}}, "structure": {"cell": {"a": 9.109, "b": 9.346, "c": 10.525, "beta": 116.86}, "sites": [["Mn", "2a", 0, 0, 0], ["C", "4e", 0.0825, 0.1809, 0.4414], ["C", "4e", 0.2299, 0.2349, 0.6765], ["C", "4e", 0.253, 0.0088, 0.5869], ["C", "4e", 0.2945, 0.6482, 0.4414], ["C", "4e", 0.2989, 0.0995, 0.7027], ["O", "4e", 0.1406, 0.562, 0.7192], ["N", "4e", 0.1205, 0.2239, 0.0458], ["N", "4e", 0.1446, 0.0498, 0.456], ["N", "4e", 0.1872, 0.5912, 0.4542], ["H", "4e", -0.0058, 0.2142, 0.3353], ["H", "4e", 0.13, 0.5283, 0.8048], ["H", "4e", 0.2438, 0.6157, 0.7572], ["H", "4e", 0.2635, 0.1864, 0.2608], ["H", "4e", 0.3041, 0.598, 0.0978], ["H", "4e", 0.3868, 0.0671, 0.8087], ["Se", "4e", 0.4554, 0.7336, 0.4178]], "relaxed_in": "r²SCAN+rVV10", "starting_structure": "a measured one from the Crystallography Open Database"}, "ground_state": {"method": "r²SCAN+rVV10", "program": "our DFT code", "energy_above_hull_meV_per_atom": 227, "magnetic_order": "antiferromagnetic", "kind_of_order_is_decided_in_this_method": false}, "notes_on_the_results": {"notes": ["The basins leave out 2% of the cell, where the density is under 0.001 electrons per bohr³.", "The remaining notes are on the crystal's structure and ground state.", "Its volume ends 5% smaller than in the measured structure from which it began. The calculation leaves out thermal and zero-point expansion.", "The magnetic order is undecided, since the lowest states are too close to rank with confidence. The spins lie 7.0 Å or more apart and hardly couple, so they would be paramagnetic at all but the lowest temperatures."]}, "run_times": {"this_property": ["Our DFT code, r²SCAN+rVV10 single point with Bader charges (66 atoms, 48 k-points, spin-polarised): 87 s on 16 vCPUs (AMD EPYC)."]}}